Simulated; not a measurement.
{"conductor": "Ru (hcp)", "grain_boundary": "asymmetric 86° boundary (8 -9 1 5)/(4 -3 -1 -15)", "guest": "C", "series": ["One C atom in each repeat of the asymmetric 86° boundary (8 -9 1 5)/(4 -3 -1 -15) of Ru (hcp)"], "method_of_the_energies": "Plane-wave PAW DFT in our DFT code, at 0 K, without vibrations or spin–orbit coupling. The periodic cell has 234 atoms, and two boundaries about 16 Å apart, which an inversion makes alike. r²SCAN relaxed its atoms (to 0.015 eV/Å, on a coarser mesh, and without the program's test for saddles) and its third vector. The energies are single points on a mesh of 20 k-points in the whole zone, in a single layer along the normal, with a Gaussian smearing of 0.15 eV extrapolated to none, and with the search for lower electronic states on. Those in PBEsol and RPBE are on r²SCAN's structures, scaled evenly to each method's own bulk volume. The plane waves fade out smoothly around 540 eV in r²SCAN, 510 eV in PBEsol and 510 eV in RPBE. The segregation energy is the cost of moving the guest to the boundary from the perfect crystal, so a negative one favours the boundary. In the perfect crystal the guest has the lowest of 3 forms that r²SCAN relaxed, in holes that a learned potential proposed or in an atom's place. That cell is fixed, and has 144 sites and 66 k-points. Any of the host's atoms that are gained or lost count at the bulk's energy. The clean boundary has the same cutoffs and k-points.", "method_of_the_resistance": "Landauer transmission at zero bias between two semi-infinite perfect crystals, from plane-wave PAW DFT in our DFT code, in r²SCAN, PBEsol and LAK (the meta-GGA of Lebeda, Aschebrock and Kümmel), all on one structure. The junction's potential comes from a slab of 350 atoms, with about 15 Å or more of each crystal, k-points that span 38 Å or more, a Gaussian smearing of 0.1 eV and no search for lower electronic states. Each crystal's potential comes from a bulk run of its own. The plane waves fade out smoothly around 540 eV in r²SCAN, 510 eV in PBEsol and 570 eV in LAK. The conductance per area, G, is averaged over the electrons' energies at 300 K, with the atoms at rest, and is summed over 52 inequivalent k-points in r²SCAN, on a fixed mesh of 10×10. With G₁ and G₂ the perfect crystals' ballistic conductances, the specific resistance is 1/G − (1/G₁ + 1/G₂)/2, a formula that takes the arriving electrons' directions to be randomised. 1 fΩ m² is 10⁻¹⁵ Ω m². The junction is one boundary of the periodic cell, cut midway to the next on each side, and not relaxed again. The program's second, refined self-consistent run was left out.", "structure_found_by": "The clean boundary is the lowest that r²SCAN relaxed after a search on learned potentials. The learned potential PET-MAD relaxed one C atom in each of 161 of the boundary's holes, which gave 84 unlike sites that lie within 4 Å of its plane and beside a disturbed atom. This series takes that potential's three lowest, and others spread evenly over its ranks. This one was number 71 from the lowest, and r²SCAN relaxed it, with no annealing. The guests repeat with the cell.", "tests": "For three lone O and C atoms at such boundaries in Ru and Cu, finer meshes at the boundary changed the segregation energy by at most 0.025 eV (2.5%). A finer sum over k-points, with 15 Å of each crystal in place of 11, changed the added resistance by at most 3% of itself. Thicker grains weren't tested with a guest. Without one, grains about 1.7 times as thick changed the resistance by 7% in MoSi2, by 4% in Cu and by under 2% in seven other conductors. On 15 ordered grain boundaries in 11 conductors, 25 Å of each crystal in the slab changed the resistance by at most 0.5%. As a second code, SIESTA with TBtrans repeated 21 of our smaller general boundaries and faults in PBEsol, on the same structures and by the same formula. Of those, 9 had guests, and all were drawn at random. Our DFT code's whole resistance differed from SIESTA's by a median 0.9%, and by at most 19%.", "lab_check": "We found no usable measurement of what a known amount of an impurity adds to a boundary's resistance. On elemental metals' clean boundaries this method missed its lab check, as in earlier studies, since real polycrystals resisted up to several times as much. These energies haven't been compared with measurements.", "geometry": {"chosen": "At random, from the boundaries with unlike planes on the two sides that fit a small periodic cell, are turned by over 15° and lie over 10° from a symmetric one. It stands for a general boundary, but isn't a draw from a real film's.", "lower grain": {"plane": "(8 -9 1 5)", "along_x": "[0 -1 1 -2]"}, "upper grain": {"plane": "(4 -3 -1 -15)", "along_x": "[-2 -5 7 0]"}, "disorientation_deg": 86, "that_smallest_equivalent_rotation's_axis_from_the_boundary's_normal_deg": 52, "largest_strain_of_either_grain_in_the_plane_percent": 0.14, "r²SCAN_lattice_constants_A": [2.704, 2.704, 4.262]}, "guests_per_nm2": 0.97, "segregation_energy_eV": {"r²SCAN": -0.36, "PBEsol": -0.19, "RPBE": -0.24}, "resistance": {"r²SCAN": {"specific_resistance_fOhm_m2": 0.847, "conductance_per_fOhm_m2": 0.6866, "perfect_crystal's_ballistic_conductance_per_fOhm_m2": {"lower grain": 1.53, "upper grain": 1.76}, "percent_of_channels_reflected": {"lower grain": 55.3, "upper grain": 61.0}, "percent_that_must_reflect_for_want_of_a_channel_at_the_same_wavevector_of_this_cell": {"lower grain": 0.0, "upper grain": 13.0}, "change_in_the_resistance_on_every_other_k_point_percent": 0.3}, "PBEsol": {"specific_resistance_fOhm_m2": 0.847, "conductance_per_fOhm_m2": 0.6851, "perfect_crystal's_ballistic_conductance_per_fOhm_m2": {"lower grain": 1.53, "upper grain": 1.75}, "percent_of_channels_reflected": {"lower grain": 55.1, "upper grain": 60.9}, "percent_that_must_reflect_for_want_of_a_channel_at_the_same_wavevector_of_this_cell": {"lower grain": 0.0, "upper grain": 13.0}, "change_in_the_resistance_on_every_other_k_point_percent": 0.2}, "LAK": {"specific_resistance_fOhm_m2": 0.858, "conductance_per_fOhm_m2": 0.6821, "perfect_crystal's_ballistic_conductance_per_fOhm_m2": {"lower grain": 1.54, "upper grain": 1.77}, "percent_of_channels_reflected": {"lower grain": 55.6, "upper grain": 61.4}, "percent_that_must_reflect_for_want_of_a_channel_at_the_same_wavevector_of_this_cell": {"lower grain": 0.0, "upper grain": 13.0}, "change_in_the_resistance_on_every_other_k_point_percent": 0.4}}, "its_range_across_methods_as_percent_of_their_mean": 1.3, "resistivity_that_one_such_boundary_across_a_line_every_10_nm_would_add_uOhm_cm": {"r²SCAN": 8.47, "PBEsol": 8.47, "LAK": 8.58}, "the_clean_boundary": {"r²SCAN_energy_J_m2": 2.27, "specific_resistance_fOhm_m2": {"r²SCAN": 0.814, "PBEsol": 0.816, "LAK": 0.822}}, "added_resistance": {"fOhm_m2": {"r²SCAN": 0.033, "PBEsol": 0.031, "LAK": 0.036}, "as_percent_of_the_clean": {"r²SCAN": 4.0, "PBEsol": 3.8, "LAK": 4.4}, "agreement": "Every method has the resistance rise.", "fOhm_m2_on_every_other_k_point": {"r²SCAN": 0.03, "PBEsol": 0.028, "LAK": 0.032}}, "the_boundary": {"about": "In r²SCAN, against the perfect crystal with as many atoms. An atom is disturbed if its dozen or so nearest neighbours lie, as a root mean square, over 0.26 Å from their places on either side. Those counts, the distances and the holes are of the host's atoms alone. A guest's neighbours reach to 1.25 times its shortest bond to another element, allowing for the atoms' sizes.", "guests": [{"height_over_the_boundary's_plane_A": -1.6, "neighbours_A": [["Ru", 1.87], ["Ru", 1.94], ["Ru", 1.99], ["Ru", 2.13], ["Ru", 2.2]], "Voronoi_volume_A3": 10.0, "Bader_charge_e": -0.79}], "the_guest_in_the_bulk": {"sort": "an added atom", "neighbours_A": [["Ru", 2.0], ["Ru", 2.0], ["Ru", 2.0], ["Ru", 2.0], ["Ru", 2.0], ["Ru", 2.0]], "Voronoi_volume_A3": 8.0, "Bader_charge_e": -0.9}, "farthest_that_a_host_atom_moved_A": 0.85, "with_the_guests": {"repeat's_area_A2": 103.6, "excess_volume_A3_per_A2": 0.4, "disturbed_atoms_per_nm2": 40.6, "thickness_of_their_layer_A": 6.9, "change_in_pairs_within_3.24_A_per_nm2": {"Ru–Ru": -22.2}, "shortest_distances_A": {"Ru–Ru": {"here": 2.4, "in_the_bulk": 2.64}}, "roomiest_hole's_distance_to_its_atoms_A": {"here": 2.12, "in_the_bulk": 1.89}}, "clean": {"repeat's_area_A2": 103.6, "excess_volume_A3_per_A2": 0.33, "disturbed_atoms_per_nm2": 38.6, "thickness_of_their_layer_A": 6.7, "change_in_pairs_within_3.24_A_per_nm2": {"Ru–Ru": -19.3}, "shortest_distances_A": {"Ru–Ru": {"here": 2.38, "in_the_bulk": 2.64}}, "roomiest_hole's_distance_to_its_atoms_A": {"here": 2.19, "in_the_bulk": 1.89}}}, "structure": {"repeat_in_the_plane_A": [[9.7382, 0.0, 0.0], [0.3638, 10.6345, 0.0]], "lower_crystal": {"fills_the_heights_below_A": -0.13, "vectors_A": [[9.7382, 0.0, 0.0], [0.3638, 10.6345, 0.0], [1.1266, -2.4437, 0.2608]], "atoms_A": [["Ru", 5.617, 1.09, -0.022], ["Ru", 4.123, 0.629, 2.108]]}, "atoms_between_A": [["Ru", 5.617, 1.087, -0.022], ["Ru", 4.485, 9.548, 0.022], ["Ru", 7.098, 9.28, 0.231], ["Ru", 5.61, 7.103, 0.284], ["Ru", 8.225, 6.837, 0.499], ["Ru", 6.73, 4.658, 0.548], ["Ru", 9.358, 4.391, 0.759], ["Ru", 7.854, 2.217, 0.802], ["Ru", 0.753, 1.946, 1.018], ["Ru", 9.347, 10.402, 1.058], ["Ru", 2.245, 10.139, 1.291], ["Ru", 0.746, 7.963, 1.309], ["Ru", 3.37, 7.704, 1.542], ["Ru", 1.876, 5.521, 1.586], ["Ru", 4.498, 5.25, 1.818], ["Ru", 3.009, 3.078, 1.853], ["Ru", 5.616, 2.807, 2.071], ["Ru", 4.127, 0.629, 2.124], ["Ru", 6.731, 0.367, 2.318], ["Ru", 5.617, 8.822, 2.377], ["Ru", 8.234, 8.548, 2.583], ["Ru", 6.733, 6.374, 2.646], ["Ru", 9.342, 6.121, 2.798], ["Ru", 7.873, 3.928, 2.905], ["Ru", 0.771, 3.674, 3.107], ["Ru", 8.976, 1.501, 3.12], ["Ru", 1.905, 1.244, 3.365], ["Ru", 0.768, 9.681, 3.408], ["Ru", 3.389, 9.41, 3.641], ["Ru", 1.868, 7.254, 3.653], ["Ru", 4.49, 6.975, 3.872], ["Ru", 3.0, 4.798, 3.951], ["Ru", 5.613, 4.516, 4.174], ["Ru", 4.117, 2.328, 4.245], ["Ru", 6.718, 2.064, 4.427], ["Ru", 5.58, 10.515, 4.53], ["Ru", 8.222, 10.285, 4.63], ["Ru", 6.727, 8.093, 4.76], ["Ru", 9.353, 7.839, 4.901], ["Ru", 7.873, 5.649, 4.982], ["Ru", 0.737, 5.389, 5.102], ["Ru", 9.007, 3.229, 5.21], ["Ru", 0.371, 0.769, 5.318], ["Ru", 1.885, 2.936, 5.515], ["Ru", 1.92, 8.957, 5.768], ["Ru", 2.959, 0.496, 5.857], ["Ru", 3.01, 6.505, 5.973], ["Ru", 4.535, 8.675, 6.126], ["Ru", 5.607, 6.256, 6.19], ["Ru", 4.124, 4.028, 6.355], ["Ru", 6.82, 3.754, 6.513], ["Ru", 5.281, 1.588, 6.643], ["Ru", 7.974, 1.368, 6.649], ["Ru", 9.373, 9.589, 6.837], ["Ru", 6.774, 9.855, 6.872], ["C", 1.387, 5.371, 6.927], ["Ru", 7.9, 7.358, 7.074], ["Ru", 0.79, 7.221, 7.355], ["Ru", 9.122, 4.825, 7.42], ["Ru", 0.754, 1.087, 7.693], ["Ru", 3.097, 2.069, 7.882], ["Ru", 4.14, 5.855, 8.213], ["Ru", 4.173, 10.168, 8.237], ["Ru", 2.105, 4.308, 8.29], ["Ru", 6.684, 5.472, 8.386], ["Ru", 1.556, 9.505, 8.555], ["Ru", 5.849, 8.137, 8.65], ["Ru", 5.196, 3.47, 8.655], ["Ru", 6.805, 0.969, 8.814], ["Ru", 7.862, 3.169, 8.945], ["Ru", 8.347, 9.09, 9.02], ["Ru", 3.301, 7.917, 9.396], ["Ru", 0.47, 2.763, 9.411], ["Ru", 0.615, 7.356, 9.779], ["Ru", 4.663, 1.442, 9.983], ["Ru", 7.868, 6.782, 10.016], ["Ru", 2.182, 0.849, 10.101], ["Ru", 9.267, 0.328, 10.309], ["Ru", 5.199, 6.07, 10.412], ["Ru", 2.549, 5.529, 10.512], ["Ru", 9.633, 4.984, 10.65], ["Ru", 6.97, 10.282, 10.805], ["Ru", 4.409, 9.675, 10.919], ["Ru", 6.994, 4.346, 11.002], ["Ru", 1.766, 9.178, 11.151], ["Ru", 4.371, 3.72, 11.257], ["Ru", 1.834, 3.141, 11.497], ["Ru", 8.912, 8.608, 11.53], ["Ru", 8.855, 2.54, 11.679], ["Ru", 6.28, 7.964, 11.722], ["Ru", 3.636, 7.383, 11.984], ["Ru", 6.29, 1.961, 12.013], ["Ru", 1.035, 6.746, 12.25], ["Ru", 3.634, 1.307, 12.279], ["Ru", 8.154, 6.152, 12.495], ["Ru", 1.008, 0.757, 12.508], ["Ru", 8.142, 0.184, 12.78], ["Ru", 5.506, 5.551, 12.839], ["Ru", 2.904, 4.966, 13.016], ["Ru", 5.855, 10.172, 13.093], ["Ru", 0.27, 4.368, 13.226], ["Ru", 3.259, 9.611, 13.309], ["Ru", 7.398, 3.776, 13.526], ["Ru", 0.657, 9.006, 13.604], ["Ru", 4.773, 3.173, 13.787], ["Ru", 7.763, 8.391, 13.842], ["Ru", 2.139, 2.584, 14.053], ["Ru", 5.142, 7.804, 14.11], ["Ru", 9.27, 2.006, 14.318], ["Ru", 2.52, 7.207, 14.36], ["Ru", 6.646, 1.4, 14.569], ["Ru", 9.637, 6.604, 14.604], ["Ru", 4.025, 0.813, 14.87], ["Ru", 7.023, 6.026, 14.892], ["Ru", 1.397, 0.221, 15.093], ["Ru", 4.385, 5.416, 15.173], ["Ru", 8.881, 10.26, 15.372], ["Ru", 1.764, 4.832, 15.387]], "upper_crystal": {"fills_the_heights_above_A": 15.516, "vectors_A": [[-9.7382, 0.0, 0.0], [-0.3638, -10.6345, 0.0], [-2.6212, -0.5951, 0.2604]], "atoms_A": [["Ru", 1.773, 4.836, 15.408], ["Ru", 2.15, 2.593, 14.062]]}}, "run_times": ["relaxations of the guest in the boundary's holes, on the learned potential PET-MAD (234 atoms): 851 s on 32 vCPUs (AMD EPYC).", "r²SCAN relaxation of the boundary with its guest, in our DFT code (234 atoms): 25 s on one H200.", "r²SCAN single points of the grains' perfect crystals, in our DFT code, 2 runs (2 atoms): 8 to 21 s each on one H200.", "r²SCAN relaxation of the clean boundary, in our DFT code (232 atoms): 12 s on one H200.", "relaxations of the guest in the perfect crystal's holes, on the learned potential PET-MAD (145 atoms): 63 s on 16 vCPUs (Intel Xeon).", "r²SCAN relaxation of the guest in the perfect crystal, in our DFT code, 3 runs (144 to 145 atoms): 190 to 307 s each on 16 vCPUs (AMD EPYC).", "r²SCAN single point of the perfect supercell, in our DFT code (144 atoms): 56 s on 16 vCPUs (AMD EPYC).", "r²SCAN single point of the guest in the perfect crystal, in our DFT code (145 atoms): 96 s on one H200.", "r²SCAN single point of the perfect supercell, in our DFT code (144 atoms): 72 s on one H200.", "PBEsol relaxation of the bulk, in our DFT code (2 atoms): 8 s on 16 vCPUs (AMD EPYC).", "PBEsol single point of the guest in the perfect crystal, in our DFT code (145 atoms): 54 s on one H200.", "PBEsol single point of the perfect supercell, in our DFT code (144 atoms): 40 s on one H200.", "RPBE relaxation of the bulk, in our DFT code (2 atoms): 9 s on 16 vCPUs (AMD EPYC).", "RPBE single point of the guest in the perfect crystal, in our DFT code (145 atoms): 67 s on one H200.", "RPBE single point of the perfect supercell, in our DFT code (144 atoms): 44 s on one H200.", "r²SCAN single point of the bicrystal with its guests, in our DFT code (234 atoms): 191 s on one H200.", "PBEsol single point of the bicrystal with its guests, in our DFT code (234 atoms): 96 s on one H200.", "PBEsol single points of the grains' perfect crystals, in our DFT code (2 atoms): 9 s on one H200.", "RPBE single point of the bicrystal with its guests, in our DFT code (234 atoms): 54 s on one H200.", "RPBE single points of the grains' perfect crystals, in our DFT code (2 atoms): 10 s on one H200.", "r²SCAN single point of the bicrystal, in our DFT code (232 atoms): 176 s on one H200.", "PBEsol single point of the bicrystal, in our DFT code (232 atoms): 81 s on one H200.", "RPBE single point of the bicrystal, in our DFT code (232 atoms): 50 s on one H200.", "r²SCAN transmission in our DFT code, 2 runs (349 to 350 atoms): 325 to 348 s each on one H200.", "PBEsol transmission in our DFT code, 2 runs (349 to 350 atoms): 302 to 311 s each on one H200.", "LAK transmission in our DFT code, 2 runs (349 to 350 atoms): 375 to 390 s each on one H200.", "r²SCAN relaxation of the boundary with its guests taken out again, in our DFT code (232 atoms): 26 s on one H200."]}